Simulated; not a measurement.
{"formula": "Ca2PtIn3", "space_group": "P6_3/mmc", "property": "plasma frequency and Fermi velocity", "method": {"name": "r²SCAN", "program": "The DFT code and BoltzTraP2 26.3.1", "known_error": "In our tests on 28 metals, its plasma frequencies missed the measured ones by 13% in the median and were mostly too high, most of all in the magnets Fe and FeSn, at 1.7 and 2.6 times the measured."}, "notes": ["BoltzTraP2 interpolated the bands from 2760 irreducible k-points. The sums over the Fermi surface are at 300 K, without spin–orbit coupling. The plasma frequency is Drude's, unscreened. All electrons are taken to have one mean free path λ, which isn't calculated. Correlations that make electrons heavier are left out."], "values": {"plasma_frequency_eV": 3.8, "rms_fermi_velocity_1e5_m_per_s": 6.23, "resistivity_times_mean_free_path_1e-16_ohm_m2": 22.5, "lowest_plasma_frequency_eV": 3.5, "highest_plasma_frequency_eV": 3.94, "resistivity_times_mean_free_path_along_best_axis_1e-16_ohm_m2": 22.2, "resistivity_times_mean_free_path_along_worst_axis_1e-16_ohm_m2": 22.6}, "structure": {"cell": {"a": 5.964, "c": 9.144}, "sites": [["Ca", "4f", "1/3", "2/3", 0.0559], ["Pt", "2a", 0, 0, 0], ["In", "6h", 0.8344, 0.6688, 0.25]], "relaxed_in": "r²SCAN", "starting_structure": "a calculated one from the Alexandria database"}, "ground_state": {"method": "r²SCAN", "program": "dft", "energy_above_hull_meV_per_atom": 79, "magnetic_order": "none"}, "notes_on_the_results": {"notes": ["The plasma frequency is 3.94 eV in the ab plane and 3.50 along c, with a root mean square of 3.80. On their own k-mesh, these sums have 0.33 states per eV and atom at the Fermi level.", "The resistivity times λ is 22.6 × 10⁻¹⁶ Ω m² in the ab plane and 22.2 along c, with a harmonic mean of 22.5."]}, "run_times": {"this_property": ["r²SCAN single point with band energies (12 atoms, 245 k-points, bands at 30 k-points): 22 s on 4 vCPUs (AMD EPYC).", "r²SCAN single point with band energies, 11 runs (12 atoms, 245 k-points): from 12 s (bands at 64 k-points) to 55 s (bands at 1,380 k-points) on 16 vCPUs (AMD EPYC), summing to 6.4 min.", "BoltzTraP2, band interpolation and Boltzmann transport, 6 runs (12 atoms, 6 bands): from 4 s (30 irreducible k-points) to 65 s (2,760 irreducible k-points) on 4 vCPUs (Intel Xeon), summing to 98 s.", "Together these used 1.8 vCPU-hours."]}}